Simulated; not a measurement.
{"formula": "TlMn3O8", "space_group": "C2/m", "property": "magnetic ground state among collinear orders", "method": {"name": "r²SCAN+U (U = 1.7 eV on Mn)", "program": "dft", "known_error": "On oxides and halides with a U in our tests, it told rightly whether a magnet has a net moment or is an antiferromagnet in 158 of 184, missed measured ordered moments by 0.3 μB on average, and gave an order to 10 of 11 that really have none. Its competing phases and elements may have used any of our builds. Put on one zero, their energies agreed within 0.13 meV per atom in nine of ten, but about one magnetic run in fifty ended in another state."}, "notes": ["The moments are spins alone, and a site's is that within a sphere whose radius is about 0.4 of its atom's shortest bond.", "A label such as Mn1 counts that element's sites, in the structure's order.", "The values with spin–orbit coupling rest on a further run, with no atom moved and the spins started along c. All the others leave it out.", "The polarisation is averaged over about 0.1 eV."], "caution": "Some of these results are doubtful; see the notes after them.", "values": {"magnetic_order": "ferromagnetic", "kind_of_order_is_decided_in_this_method": false, "net_moment_μB_per_formula_unit": 6.0, "magnetisation_T": 0.42, "site_moments_μB": {"Tl": -0.04, "Mn1": 2.87, "Mn2": 1.34, "O1": -0.1, "O2": -0.03, "O3": -0.07}, "spin_polarisation_at_fermi_level_percent": 100, "whole_band_gap_of_the_insulating_spin_eV": 2.37, "with_spin_orbit": {"sizes_of_spin_moments_μB": {"Mn": {"from": 1.34, "to": 2.87}}, "net_spin_moment_μB_per_formula_unit": 6.0}, "without_it_on_the_same_k_points": {"sizes_of_spin_moments_μB": {"Mn": {"from": 1.34, "to": 2.87}}, "net_spin_moment_μB_per_formula_unit": 6.0}, "list_of_orders": [{"order": "parallel spins", "energy_meV_per_magnetic_atom": 0}, {"order": "spins opposed in none of the Mn1–Mn2 pairs at 3.29 Å and all of the Mn2–Mn2 pairs at 4.81 Å", "energy_meV_per_magnetic_atom": 9.6}, {"order": "spins opposed in 1/6 of the Mn1–Mn2 pairs at 3.29 Å and half of the Mn2–Mn2 pairs at 4.81 Å", "energy_meV_per_magnetic_atom": 10.5}, {"order": "spins opposed in all of the Mn1–Mn2 pairs at 3.29 Å and none of the Mn2–Mn2 pairs at 4.81 Å", "energy_meV_per_magnetic_atom": 60}]}, "structure": {"cell": {"a": 8.049, "b": 5.427, "c": 7.717, "beta": 97.22}, "sites": [["Tl", "2a", 0, 0, 0], ["Mn", "2c", 0, 0, 0.5], ["Mn", "4i", 0.3872, 0, 0.6965], ["O", "4i", 0.2364, 0, 0.5234], ["O", "4i", 0.3182, 0, 0.8831], ["O", "8j", -0.0041, 0.2446, 0.3204]], "relaxed_in": "r²SCAN+U (U = 1.7 eV on Mn)", "starting_structure": "a guess, made by putting other elements into another crystal's structure, and relaxing or resizing it with learned potentials"}, "ground_state": {"method": "r²SCAN+U", "program": "dft", "energy_above_hull_meV_per_atom": 302}, "notes_on_the_results": {"notes": ["By their coarse meshes of k-points, the list's energies can be several meV off.", "The magnetic order is undecided, since the lowest states are too close to rank with confidence. One of them has opposed spins and no net moment, and the values are for another.", "This is the lowest state found from 19 collinear starts. The list's distances and energies, per Mn, are from rougher runs with fewer k-points, on the structure relaxed from parallel spins. With the two compared states relaxed and with the full k-points, the best other state (spins opposed in 1/6 of the Mn1–Mn2 pairs at 3.29 Å and half of Mn2–Mn2 at 4.81 Å) lies 2.0 meV per Mn higher. The list leaves out further states, from +25 up.", "The electrons with a U may settle in several states, and this is the lowest that a search found in this cell.", "The ground state's Fermi level lies about 0.4 eV below a gap of about 0.3 eV, with 1 hole between them for every 12 atoms. It is a half-metal, with its gap in the minority spin.", "The crystal comes out as a metal with its U, which suits insulators: a U favours moments, and an order of charges or orbitals that would open a gap can be missed."]}}